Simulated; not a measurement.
{"formula": "K2HgPo", "space_group": "Fm-3m", "property": "orbital make-up of the electronic states", "method": {"name": "r²SCAN+rVV10, with Löwdin's projections of the states", "program": "our DFT code", "known_error": "In our tests on 61 crystals, our DFT code and VASP agreed within 0.05 eV on a centre and 1 point on a share nine times in ten, but another choice of orbitals often changes a share by 10 to 60% of itself, and typically moves a centre by 0.1 eV, or by 0.3 for an early metal's d and 0.7 for a metal's p."}, "notes": ["Our DFT code projects the states on free atoms' orbitals, made orthogonal by Löwdin's method, and our own script averages over energy, so counts and shares are approximate.", "A shell's centre is the mean energy of the middle 80% of its filled states, over all its element's atoms, and its marks are the means around their 10% and 90% points. Its count includes its share of the bonds, so a formally empty shell has one too.", "Energies are from the valence-band top, and states are counted down to −17 eV. A shell may have gaps between its marks, so its centre is a mean and needn't be a level. Weight in a distant band can pull a mark far out, and the centre too.", "The shares of the highest filled and the lowest empty state are means over any states that are degenerate with them. Those within 0.3 eV can differ, since a flatter band nearby can outweigh that state.", "These states are calculated without spin–orbit coupling, which would split Hg 5d and Po 6p.", "The remaining notes are on the crystal's structure and ground state.", "Nearly all the compounds of Po from which the hull is built are copies of like elements' compounds, so a missing competing phase is likelier than usual.", "Without spin–orbit coupling, the gap in r²SCAN+rVV10 of a compound of Pb, Bi or Po can be far wider than the real one, as it is in PbTe and Bi₂Te₃.", "With spin–orbit coupling a gap in r²SCAN+rVV10 is usually too narrow, so it needn't be nearer the real one than the gap without."], "caution": "Some of these results are doubtful; see the notes after them.", "structure": {"cell": {"a": 8.321}, "sites": [["K", "8c", 0.25, 0.25, 0.25], ["Hg", "4a", 0, 0, 0], ["Po", "4b", 0.5, 0.5, 0.5]], "relaxed_in": "r²SCAN+rVV10", "starting_structure": "a guess, made by putting other elements into another crystal's structure, with its cell estimated from like compounds, by learned potentials and a fit to DFT's volumes"}, "values": {"filled_shells": {"K 3p": {"electrons_per_atom": 6.0, "centre_eV": -13.99, "lower_mark_eV": -14.1, "upper_mark_eV": -13.9}, "Hg 5d": {"electrons_per_atom": 10.0, "centre_eV": -6.36, "lower_mark_eV": -6.4, "upper_mark_eV": -6.3}, "Po 6p": {"electrons_per_atom": 5.3, "centre_eV": -0.71, "lower_mark_eV": -1.5, "upper_mark_eV": -0.3}}, "shares_within_0.3_eV_of_the_valence_band_top_percent": {"Po 6p": 77, "the rest": 22}, "shares_within_0.3_eV_of_the_conduction_band_bottom_percent": {"Po 6p": 3, "the rest": 97}, "shares_of_the_highest_filled_state_percent": {"Po 6p": 71, "the rest": 29}, "shares_of_the_lowest_empty_state_percent": {"the rest": 100}}, "ground_state": {"method": "r²SCAN+rVV10", "program": "our DFT code", "energy_above_hull_meV_per_atom": 0, "magnetic_order": "none"}, "notes_on_the_results": {"notes": ["The highest energy at which K 3p holds most of the states is −13.90 eV, and the next band begins 2.50 eV above that.", "The rest of the states lies in shells that aren't named, such as most elements' outer s, or in no orbital, as between the atoms. At the conduction-band bottom it is so large that the named shells are a poor description. Most metals' empty p shells aren't projected on, so their neighbours' counts and shares take in part of that weight."]}, "run_times": {"this_property": ["Our DFT code, r²SCAN+rVV10 single point with density of states (4 atoms, 5×5×5 k-mesh, 12×12×12 k-mesh for the density of states): 18 s on 4 vCPUs (Intel Xeon)."]}}